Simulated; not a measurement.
{"series": "On HfF₄(100) with one added HfF₄ unit, one Hf atom takes 2 of an anionic ligand in exchange for the surface's halide", "what_changes": "the ligand", "about": "These values are gathered from the members' own records, and the series may have further members that aren't given here. A pair of members is compared in the methods that have both. The methods disagree on it if two put it in opposite orders, each by more than any stated margin, and it's otherwise too close to tell if one is within that margin. Signs are counted likewise. A percentage is null where the mean size is within the margin. Agreement between methods doesn't show that they're right.", "quantities": [{"quantity": "the energy to take up the last ligand from its acid, in eV", "methods_and_checks": ["A model of a step in thermal atomic layer etching. Materials and reagents are varied systematically, so this pair needn't be a known or workable etch. Each value is the energy of its equation's right side less the left, so a large positive one is a very unfavourable step. What isn't in square brackets is a gas. Each gas is the one written molecule, though some would condense or form dimers, as those of Al and Ga do strongly. Plane-wave PAW DFT, with no zero-point terms. Learned potentials proposed the structures, r²SCAN+rVV10 converged them, and any other method is a single point on those. RPBE has no dispersion term, so can put a state that dispersion binds, as it does a large adsorbed molecule, far too high. This sort missed our check against the temperatures at which chlorosilanes and TiCl₄ begin to etch fluoride powders, which tests only an order. Over 17 cases, the energy of an atom's whole removal from one flat face in r²SCAN+rVV10 put 28 of 38 like pairs (74%) in the measured order, where the mark was 75% and chance gives 50%. Those cases rest on seven slabs, and no other ligand or sort of surface was tested. With two or more ligands on the atom, one search alone can miss a far lower form. "], "members": [{"member": "Br", "note": "[Hf with 1 Br] + HBr → [Hf with 2 Br] + HF. It starts from a rebuilt surface, 0.09 eV below the prepared one in r²SCAN+rVV10, in which the Hf atom has 6 F as neighbours. HSE06-D3(BJ), rev-vdW-DF2 and above all RPBE put the prepared surface below the rebuilt one, which shifts their values wherever only one side is rebuilt.", "r²SCAN+rVV10": 0.4, "HSE06-D3(BJ)": 0.02, "ωB97M-V": 0.39}, {"member": "CH₃", "note": "[Hf with 1 CH₃] + CH₄ → [Hf with 2 CH₃] + HF. It starts from a rebuilt surface, 0.09 eV below the prepared one in r²SCAN+rVV10, in which the Hf atom has 6 F as neighbours. HSE06-D3(BJ), rev-vdW-DF2 and above all RPBE put the prepared surface below the rebuilt one, which shifts their values wherever only one side is rebuilt. With 2 CH₃, a form with a ligand on a neighbouring atom may lie lower.", "r²SCAN+rVV10": 2.46, "HSE06-D3(BJ)": 2.46, "rev-vdW-DF2": 2.53, "RPBE": 3.01, "ωB97M-V": 2.37}, {"member": "Cl", "note": "[Hf with 1 Cl] + HCl → [Hf with 2 Cl] + HF. It starts from a rebuilt surface, 0.09 eV below the prepared one in r²SCAN+rVV10, in which the Hf atom has 6 F as neighbours. HSE06-D3(BJ), rev-vdW-DF2 and above all RPBE put the prepared surface below the rebuilt one, which shifts their values wherever only one side is rebuilt. With 2 Cl, 1 of the surface's own F has gone to a new site, and that state's energy includes this, on which the methods can differ much.", "r²SCAN+rVV10": 0.39}, {"member": "C₂H₅", "note": "[Hf with 1 C₂H₅] + C₂H₆ → [Hf with 2 C₂H₅] + HF. It starts from a rebuilt surface, 0.09 eV below the prepared one in r²SCAN+rVV10, in which the Hf atom has 6 F as neighbours. HSE06-D3(BJ), rev-vdW-DF2 and above all RPBE put the prepared surface below the rebuilt one, which shifts their values wherever only one side is rebuilt. With 2 C₂H₅, a form with a ligand on a neighbouring atom may lie lower.", "r²SCAN+rVV10": 2.37, "HSE06-D3(BJ)": 2.27, "rev-vdW-DF2": 2.34, "RPBE": 2.69, "ωB97M-V": 2.3}, {"member": "H", "note": "[Hf with 1 H] + H₂ → [Hf with 2 H] + HF. It starts from a rebuilt surface, 0.09 eV below the prepared one in r²SCAN+rVV10, in which the Hf atom has 6 F as neighbours. HSE06-D3(BJ), rev-vdW-DF2 and above all RPBE put the prepared surface below the rebuilt one, which shifts their values wherever only one side is rebuilt. With 1 H, 1 H lies under the surface, and no way there was calculated. So that state's energy isn't that of binding on top. With 2 H, a form with a ligand on a neighbouring atom may lie lower. With 2 H, the Hf atom has moved 2.8 Å from its place in the rebuilt surface.", "r²SCAN+rVV10": 2.05, "HSE06-D3(BJ)": 1.69, "rev-vdW-DF2": 1.8, "RPBE": 1.3, "ωB97M-V": 1.98}, {"member": "HCOO", "note": "[Hf with 1 HCOO] + HCOOH → [Hf with 2 HCOO] + HF. It starts from a rebuilt surface, 0.09 eV below the prepared one in r²SCAN+rVV10, in which the Hf atom has 6 F as neighbours. HSE06-D3(BJ), rev-vdW-DF2 and above all RPBE put the prepared surface below the rebuilt one, which shifts their values wherever only one side is rebuilt. With 1 HCOO, 1 of the surface's own F has gone to a new site, and that state's energy includes this, on which the methods can differ much.", "r²SCAN+rVV10": -0.4, "rev-vdW-DF2": -0.3, "RPBE": 0.23, "ωB97M-V": -0.52}, {"member": "I", "note": "[Hf with 1 I] + HI → [Hf with 2 I] + HF. It starts from a rebuilt surface, 0.09 eV below the prepared one in r²SCAN+rVV10, in which the Hf atom has 6 F as neighbours. HSE06-D3(BJ), rev-vdW-DF2 and above all RPBE put the prepared surface below the rebuilt one, which shifts their values wherever only one side is rebuilt. With 1 I, 1 of the surface's own F has gone to a new site, and that state's energy includes this, on which the methods can differ much. With 2 I, 1 of the surface's own F has gone to a new site, and that state's energy includes this, on which the methods can differ much.", "r²SCAN+rVV10": 0.39, "HSE06-D3(BJ)": 0.22, "rev-vdW-DF2": 0.41, "ωB97M-V": 0.39}, {"member": "Me₂amd", "note": "[Hf with 1 Me₂amd] + H(Me₂amd) → [Hf with 2 Me₂amd] + HF. It starts from a rebuilt surface, 0.09 eV below the prepared one in r²SCAN+rVV10, in which the Hf atom has 6 F as neighbours. HSE06-D3(BJ), rev-vdW-DF2 and above all RPBE put the prepared surface below the rebuilt one, which shifts their values wherever only one side is rebuilt. Me₂amd is N,N'-dimethylacetamidinate.", "r²SCAN+rVV10": -0.2, "HSE06-D3(BJ)": -0.37, "rev-vdW-DF2": -0.21, "RPBE": 0.54, "ωB97M-V": -0.27}, {"member": "NMe₂", "note": "[Hf with 1 NMe₂] + HNMe₂ → [Hf with 2 NMe₂] + HF. It starts from a rebuilt surface, 0.09 eV below the prepared one in r²SCAN+rVV10, in which the Hf atom has 6 F as neighbours. HSE06-D3(BJ), rev-vdW-DF2 and above all RPBE put the prepared surface below the rebuilt one, which shifts their values wherever only one side is rebuilt. With 1 NMe₂, the Hf atom has moved 2.2 Å from its place in the rebuilt surface. With 2 NMe₂, the Hf atom has moved 2.1 Å from its place in the rebuilt surface. NMe₂ is dimethylamide.", "r²SCAN+rVV10": 0.67, "HSE06-D3(BJ)": 0.62, "rev-vdW-DF2": 0.65, "RPBE": 1.24, "ωB97M-V": 0.62}, {"member": "OCH₃", "note": "[Hf with 1 OCH₃] + CH₃OH → [Hf with 2 OCH₃] + HF. It starts from a rebuilt surface, 0.09 eV below the prepared one in r²SCAN+rVV10, in which the Hf atom has 6 F as neighbours. HSE06-D3(BJ), rev-vdW-DF2 and above all RPBE put the prepared surface below the rebuilt one, which shifts their values wherever only one side is rebuilt.", "r²SCAN+rVV10": 0.14, "HSE06-D3(BJ)": 0.09, "rev-vdW-DF2": 0.11, "ωB97M-V": 0.12}, {"member": "acac", "note": "[Hf with 1 acac] + Hacac → [Hf with 2 acac] + HF. It starts from a rebuilt surface, 0.09 eV below the prepared one in r²SCAN+rVV10, in which the Hf atom has 6 F as neighbours. HSE06-D3(BJ), rev-vdW-DF2 and above all RPBE put the prepared surface below the rebuilt one, which shifts their values wherever only one side is rebuilt. With 2 acac, 1 of the surface's own F has gone to a new site, and that state's energy includes this, on which the methods can differ much. acac is acetylacetonate.", "r²SCAN+rVV10": -0.49, "HSE06-D3(BJ)": -0.42, "RPBE": 0.68, "ωB97M-V": -0.62}, {"member": "hfac", "note": "[Hf with 1 hfac] + Hhfac → [Hf with 2 hfac] + HF. It starts from a rebuilt surface, 0.09 eV below the prepared one in r²SCAN+rVV10, in which the Hf atom has 6 F as neighbours. HSE06-D3(BJ), rev-vdW-DF2 and above all RPBE put the prepared surface below the rebuilt one, which shifts their values wherever only one side is rebuilt. With 1 hfac, 1 of the surface's own F has gone to a new site, and that state's energy includes this, on which the methods can differ much. With 2 hfac, 1 of the surface's own F has gone to a new site, and that state's energy includes this, on which the methods can differ much. hfac is hexafluoroacetylacetonate.", "r²SCAN+rVV10": -0.63, "HSE06-D3(BJ)": -0.5, "RPBE": 0.53, "ωB97M-V": -0.67}]}, {"quantity": "the energy for the atom to leave with its ligands, in eV", "methods_and_checks": ["A model of a step in thermal atomic layer etching. Materials and reagents are varied systematically, so this pair needn't be a known or workable etch. Each value is the energy of its equation's right side less the left, so a large positive one is a very unfavourable step. What isn't in square brackets is a gas. Each gas is the one written molecule, though some would condense or form dimers, as those of Al and Ga do strongly. Plane-wave PAW DFT, with no zero-point terms. Learned potentials proposed the structures, r²SCAN+rVV10 converged them, and any other method is a single point on those. RPBE has no dispersion term, so can put a state that dispersion binds, as it does a large adsorbed molecule, far too high. This sort missed our check against the temperatures at which chlorosilanes and TiCl₄ begin to etch fluoride powders, which tests only an order. Over 17 cases, the energy of an atom's whole removal from one flat face in r²SCAN+rVV10 put 28 of 38 like pairs (74%) in the measured order, where the mark was 75% and chance gives 50%. Those cases rest on seven slabs, and no other ligand or sort of surface was tested. With two or more ligands on the atom, one search alone can miss a far lower form. "], "members": [{"member": "Br", "note": "[Hf with 2 Br] → [vacancy] + HfF₂Br₂. It starts from a rebuilt surface, 0.09 eV below the prepared one in r²SCAN+rVV10, in which the Hf atom has 6 F as neighbours. HSE06-D3(BJ), rev-vdW-DF2 and above all RPBE put the prepared surface below the rebuilt one, which shifts their values wherever only one side is rebuilt.", "r²SCAN+rVV10": 1.94, "HSE06-D3(BJ)": 1.68, "rev-vdW-DF2": 1.28, "RPBE": -0.39, "ωB97M-V": 2.01}, {"member": "CH₃", "note": "[Hf with 2 CH₃] → [vacancy] + HfF₂(CH₃)₂. It starts from a rebuilt surface, 0.09 eV below the prepared one in r²SCAN+rVV10, in which the Hf atom has 6 F as neighbours. HSE06-D3(BJ), rev-vdW-DF2 and above all RPBE put the prepared surface below the rebuilt one, which shifts their values wherever only one side is rebuilt. With 2 CH₃, a form with a ligand on a neighbouring atom may lie lower.", "r²SCAN+rVV10": 1.98, "HSE06-D3(BJ)": 1.46, "rev-vdW-DF2": 1.11, "RPBE": -0.94, "ωB97M-V": 2.05}, {"member": "Cl", "note": "[Hf with 2 Cl] → [vacancy] + HfF₂Cl₂. It starts from a rebuilt surface, 0.09 eV below the prepared one in r²SCAN+rVV10, in which the Hf atom has 6 F as neighbours. HSE06-D3(BJ), rev-vdW-DF2 and above all RPBE put the prepared surface below the rebuilt one, which shifts their values wherever only one side is rebuilt. With 2 Cl, 1 of the surface's own F has gone to a new site, and that state's energy includes this, on which the methods can differ much.", "r²SCAN+rVV10": 1.96, "HSE06-D3(BJ)": 1.47, "rev-vdW-DF2": 1.15, "RPBE": -0.9, "ωB97M-V": 2.05}, {"member": "C₂H₅", "note": "[Hf with 2 C₂H₅] → [vacancy] + HfF₂(C₂H₅)₂. It starts from a rebuilt surface, 0.09 eV below the prepared one in r²SCAN+rVV10, in which the Hf atom has 6 F as neighbours. HSE06-D3(BJ), rev-vdW-DF2 and above all RPBE put the prepared surface below the rebuilt one, which shifts their values wherever only one side is rebuilt. With 2 C₂H₅, a form with a ligand on a neighbouring atom may lie lower.", "r²SCAN+rVV10": 2.43, "HSE06-D3(BJ)": 2.0, "rev-vdW-DF2": 1.61, "RPBE": -0.4, "ωB97M-V": 2.46}, {"member": "H", "note": "[Hf with 2 H] → [vacancy] + HfH₂F₂. It starts from a rebuilt surface, 0.09 eV below the prepared one in r²SCAN+rVV10, in which the Hf atom has 6 F as neighbours. HSE06-D3(BJ), rev-vdW-DF2 and above all RPBE put the prepared surface below the rebuilt one, which shifts their values wherever only one side is rebuilt. With 2 H, a form with a ligand on a neighbouring atom may lie lower. With 2 H, the Hf atom has moved 2.8 Å from its place in the rebuilt surface.", "r²SCAN+rVV10": 2.57, "HSE06-D3(BJ)": 2.23, "rev-vdW-DF2": 1.9, "RPBE": 0.4, "ωB97M-V": 2.42}, {"member": "HCOO", "note": "[Hf with 2 HCOO] → [vacancy] + HfF₂(HCOO)₂. It starts from a rebuilt surface, 0.09 eV below the prepared one in r²SCAN+rVV10, in which the Hf atom has 6 F as neighbours. HSE06-D3(BJ), rev-vdW-DF2 and above all RPBE put the prepared surface below the rebuilt one, which shifts their values wherever only one side is rebuilt.", "r²SCAN+rVV10": 3.55, "HSE06-D3(BJ)": 3.04, "rev-vdW-DF2": 2.64, "RPBE": 0.23, "ωB97M-V": 3.68}, {"member": "I", "note": "[Hf with 2 I] → [vacancy] + HfF₂I₂. It starts from a rebuilt surface, 0.09 eV below the prepared one in r²SCAN+rVV10, in which the Hf atom has 6 F as neighbours. HSE06-D3(BJ), rev-vdW-DF2 and above all RPBE put the prepared surface below the rebuilt one, which shifts their values wherever only one side is rebuilt. With 2 I, 1 of the surface's own F has gone to a new site, and that state's energy includes this, on which the methods can differ much.", "r²SCAN+rVV10": 2.13, "HSE06-D3(BJ)": 1.77, "rev-vdW-DF2": 1.32, "ωB97M-V": 2.23}, {"member": "Me₂amd", "note": "[Hf with 2 Me₂amd] → [vacancy] + HfF₂(Me₂amd)₂. It starts from a rebuilt surface, 0.09 eV below the prepared one in r²SCAN+rVV10, in which the Hf atom has 6 F as neighbours. HSE06-D3(BJ), rev-vdW-DF2 and above all RPBE put the prepared surface below the rebuilt one, which shifts their values wherever only one side is rebuilt.", "r²SCAN+rVV10": 3.57, "HSE06-D3(BJ)": 3.27, "rev-vdW-DF2": 2.82, "RPBE": 0.33, "ωB97M-V": 3.63}, {"member": "NMe₂", "note": "[Hf with 2 NMe₂] → [vacancy] + HfF₂(NMe₂)₂. It starts from a rebuilt surface, 0.09 eV below the prepared one in r²SCAN+rVV10, in which the Hf atom has 6 F as neighbours. HSE06-D3(BJ), rev-vdW-DF2 and above all RPBE put the prepared surface below the rebuilt one, which shifts their values wherever only one side is rebuilt. With 2 NMe₂, the Hf atom has moved 2.1 Å from its place in the rebuilt surface.", "r²SCAN+rVV10": 3.27, "HSE06-D3(BJ)": 2.87, "rev-vdW-DF2": 2.48, "RPBE": 0.19, "ωB97M-V": 3.27}, {"member": "OCH₃", "note": "[Hf with 2 OCH₃] → [vacancy] + HfF₂(OCH₃)₂. It starts from a rebuilt surface, 0.09 eV below the prepared one in r²SCAN+rVV10, in which the Hf atom has 6 F as neighbours. HSE06-D3(BJ), rev-vdW-DF2 and above all RPBE put the prepared surface below the rebuilt one, which shifts their values wherever only one side is rebuilt.", "r²SCAN+rVV10": 2.89, "HSE06-D3(BJ)": 2.25, "rev-vdW-DF2": 1.91, "RPBE": -0.53, "ωB97M-V": 2.94}, {"member": "acac", "note": "[Hf with 2 acac] → [vacancy] + HfF₂(acac)₂. It starts from a rebuilt surface, 0.09 eV below the prepared one in r²SCAN+rVV10, in which the Hf atom has 6 F as neighbours. HSE06-D3(BJ), rev-vdW-DF2 and above all RPBE put the prepared surface below the rebuilt one, which shifts their values wherever only one side is rebuilt. With 2 acac, 1 of the surface's own F has gone to a new site, and that state's energy includes this, on which the methods can differ much.", "r²SCAN+rVV10": 3.13, "HSE06-D3(BJ)": 2.83, "rev-vdW-DF2": 2.38, "RPBE": 0.19, "ωB97M-V": 3.19}, {"member": "hfac", "note": "[Hf with 2 hfac] → [vacancy] + HfF₂(hfac)₂. It starts from a rebuilt surface, 0.09 eV below the prepared one in r²SCAN+rVV10, in which the Hf atom has 6 F as neighbours. HSE06-D3(BJ), rev-vdW-DF2 and above all RPBE put the prepared surface below the rebuilt one, which shifts their values wherever only one side is rebuilt. With 2 hfac, 1 of the surface's own F has gone to a new site, and that state's energy includes this, on which the methods can differ much.", "r²SCAN+rVV10": 2.88, "HSE06-D3(BJ)": 2.4, "rev-vdW-DF2": 1.99, "RPBE": -0.41, "ωB97M-V": 2.92}]}, {"quantity": "the energy of the whole removal from this site, in eV", "methods_and_checks": ["A model of a step in thermal atomic layer etching. Materials and reagents are varied systematically, so this pair needn't be a known or workable etch. Each value is the energy of its equation's right side less the left, so a large positive one is a very unfavourable step. What isn't in square brackets is a gas. Each gas is the one written molecule, though some would condense or form dimers, as those of Al and Ga do strongly. Plane-wave PAW DFT, with no zero-point terms. Learned potentials proposed the structures, r²SCAN+rVV10 converged them, and any other method is a single point on those. RPBE has no dispersion term, so can put a state that dispersion binds, as it does a large adsorbed molecule, far too high. This sort missed our check against the temperatures at which chlorosilanes and TiCl₄ begin to etch fluoride powders, which tests only an order. Over 17 cases, the energy of an atom's whole removal from one flat face in r²SCAN+rVV10 put 28 of 38 like pairs (74%) in the measured order, where the mark was 75% and chance gives 50%. Those cases rest on seven slabs, and no other ligand or sort of surface was tested. With two or more ligands on the atom, one search alone can miss a far lower form. "], "members": [{"member": "Br", "note": "[surface] + 2 HBr → [vacancy] + HfF₂Br₂ + 2 HF. It starts from a rebuilt surface, 0.09 eV below the prepared one in r²SCAN+rVV10, in which the Hf atom has 6 F as neighbours. HSE06-D3(BJ), rev-vdW-DF2 and above all RPBE put the prepared surface below the rebuilt one, which shifts their values wherever only one side is rebuilt.", "r²SCAN+rVV10": 2.57, "HSE06-D3(BJ)": 1.82, "rev-vdW-DF2": 1.71, "ωB97M-V": 2.63}, {"member": "CH₃", "note": "[surface] + 2 CH₄ → [vacancy] + HfF₂(CH₃)₂ + 2 HF. It starts from a rebuilt surface, 0.09 eV below the prepared one in r²SCAN+rVV10, in which the Hf atom has 6 F as neighbours. HSE06-D3(BJ), rev-vdW-DF2 and above all RPBE put the prepared surface below the rebuilt one, which shifts their values wherever only one side is rebuilt.", "r²SCAN+rVV10": 6.91, "HSE06-D3(BJ)": 6.05, "rev-vdW-DF2": 5.84, "ωB97M-V": 6.82}, {"member": "Cl", "note": "[surface] + 2 HCl → [vacancy] + HfF₂Cl₂ + 2 HF. It starts from a rebuilt surface, 0.09 eV below the prepared one in r²SCAN+rVV10, in which the Hf atom has 6 F as neighbours. HSE06-D3(BJ), rev-vdW-DF2 and above all RPBE put the prepared surface below the rebuilt one, which shifts their values wherever only one side is rebuilt.", "r²SCAN+rVV10": 2.58, "HSE06-D3(BJ)": 1.85, "rev-vdW-DF2": 1.68, "ωB97M-V": 2.63}, {"member": "C₂H₅", "note": "[surface] + 2 C₂H₆ → [vacancy] + HfF₂(C₂H₅)₂ + 2 HF. It starts from a rebuilt surface, 0.09 eV below the prepared one in r²SCAN+rVV10, in which the Hf atom has 6 F as neighbours. HSE06-D3(BJ), rev-vdW-DF2 and above all RPBE put the prepared surface below the rebuilt one, which shifts their values wherever only one side is rebuilt.", "r²SCAN+rVV10": 7.07, "HSE06-D3(BJ)": 6.23, "rev-vdW-DF2": 5.98, "ωB97M-V": 7.01}, {"member": "H", "note": "[surface] + 2 H₂ → [vacancy] + HfH₂F₂ + 2 HF. It starts from a rebuilt surface, 0.09 eV below the prepared one in r²SCAN+rVV10, in which the Hf atom has 6 F as neighbours. HSE06-D3(BJ), rev-vdW-DF2 and above all RPBE put the prepared surface below the rebuilt one, which shifts their values wherever only one side is rebuilt.", "r²SCAN+rVV10": 6.72, "HSE06-D3(BJ)": 5.71, "rev-vdW-DF2": 5.64, "ωB97M-V": 6.46}, {"member": "HCOO", "note": "[surface] + 2 HCOOH → [vacancy] + HfF₂(HCOO)₂ + 2 HF. It starts from a rebuilt surface, 0.09 eV below the prepared one in r²SCAN+rVV10, in which the Hf atom has 6 F as neighbours. HSE06-D3(BJ), rev-vdW-DF2 and above all RPBE put the prepared surface below the rebuilt one, which shifts their values wherever only one side is rebuilt.", "r²SCAN+rVV10": 2.5, "HSE06-D3(BJ)": 1.94, "rev-vdW-DF2": 1.71, "RPBE": 0.0, "ωB97M-V": 2.49}, {"member": "I", "note": "[surface] + 2 HI → [vacancy] + HfF₂I₂ + 2 HF. It starts from a rebuilt surface, 0.09 eV below the prepared one in r²SCAN+rVV10, in which the Hf atom has 6 F as neighbours. HSE06-D3(BJ), rev-vdW-DF2 and above all RPBE put the prepared surface below the rebuilt one, which shifts their values wherever only one side is rebuilt.", "r²SCAN+rVV10": 2.85, "HSE06-D3(BJ)": 2.05, "rev-vdW-DF2": 1.99, "RPBE": -0.07, "ωB97M-V": 2.93}, {"member": "Me₂amd", "note": "[surface] + 2 H(Me₂amd) → [vacancy] + HfF₂(Me₂amd)₂ + 2 HF. It starts from a rebuilt surface, 0.09 eV below the prepared one in r²SCAN+rVV10, in which the Hf atom has 6 F as neighbours. HSE06-D3(BJ), rev-vdW-DF2 and above all RPBE put the prepared surface below the rebuilt one, which shifts their values wherever only one side is rebuilt.", "r²SCAN+rVV10": 2.86, "HSE06-D3(BJ)": 2.13, "rev-vdW-DF2": 1.98, "ωB97M-V": 2.79}, {"member": "NMe₂", "note": "[surface] + 2 HNMe₂ → [vacancy] + HfF₂(NMe₂)₂ + 2 HF. It starts from a rebuilt surface, 0.09 eV below the prepared one in r²SCAN+rVV10, in which the Hf atom has 6 F as neighbours. HSE06-D3(BJ), rev-vdW-DF2 and above all RPBE put the prepared surface below the rebuilt one, which shifts their values wherever only one side is rebuilt.", "r²SCAN+rVV10": 4.47, "HSE06-D3(BJ)": 3.74, "rev-vdW-DF2": 3.43, "ωB97M-V": 4.52}, {"member": "OCH₃", "note": "[surface] + 2 CH₃OH → [vacancy] + HfF₂(OCH₃)₂ + 2 HF. It starts from a rebuilt surface, 0.09 eV below the prepared one in r²SCAN+rVV10, in which the Hf atom has 6 F as neighbours. HSE06-D3(BJ), rev-vdW-DF2 and above all RPBE put the prepared surface below the rebuilt one, which shifts their values wherever only one side is rebuilt.", "r²SCAN+rVV10": 3.02, "HSE06-D3(BJ)": 2.32, "rev-vdW-DF2": 2.02, "ωB97M-V": 3.02}, {"member": "acac", "note": "[surface] + 2 Hacac → [vacancy] + HfF₂(acac)₂ + 2 HF. It starts from a rebuilt surface, 0.09 eV below the prepared one in r²SCAN+rVV10, in which the Hf atom has 6 F as neighbours. HSE06-D3(BJ), rev-vdW-DF2 and above all RPBE put the prepared surface below the rebuilt one, which shifts their values wherever only one side is rebuilt.", "r²SCAN+rVV10": 1.63, "HSE06-D3(BJ)": 1.05, "RPBE": -0.6, "ωB97M-V": 1.51}, {"member": "hfac", "note": "[surface] + 2 Hhfac → [vacancy] + HfF₂(hfac)₂ + 2 HF. It starts from a rebuilt surface, 0.09 eV below the prepared one in r²SCAN+rVV10, in which the Hf atom has 6 F as neighbours. HSE06-D3(BJ), rev-vdW-DF2 and above all RPBE put the prepared surface below the rebuilt one, which shifts their values wherever only one side is rebuilt.", "r²SCAN+rVV10": 1.68, "HSE06-D3(BJ)": 1.16, "ωB97M-V": 1.63}]}, {"quantity": "the energy of the whole removal from the bulk crystal, in eV", "methods_and_checks": ["A model of a step in thermal atomic layer etching. Materials and reagents are varied systematically, so this pair needn't be a known or workable etch. Each value is the energy of its equation's right side less the left, so a large positive one is a very unfavourable step. What isn't in square brackets is a gas. Each gas is the one written molecule, though some would condense or form dimers, as those of Al and Ga do strongly. Plane-wave PAW DFT, with no zero-point terms. Learned potentials proposed the structures, r²SCAN+rVV10 converged them, and any other method is a single point on those. RPBE has no dispersion term, so can put a state that dispersion binds, as it does a large adsorbed molecule, far too high. This sort missed our check against the temperatures at which chlorosilanes and TiCl₄ begin to etch fluoride powders, which tests only an order. Over 17 cases, the energy of an atom's whole removal from one flat face in r²SCAN+rVV10 put 28 of 38 like pairs (74%) in the measured order, where the mark was 75% and chance gives 50%. Those cases rest on seven slabs, and no other ligand or sort of surface was tested. With two or more ligands on the atom, one search alone can miss a far lower form. "], "members": [{"member": "Br", "note": "[Hf's share of the crystal] + 2 HBr → HfF₂Br₂ + 2 HF.", "r²SCAN+rVV10": 3.09, "HSE06-D3(BJ)": 2.6, "rev-vdW-DF2": 2.42, "RPBE": 0.93, "ωB97M-V": 3.14}, {"member": "CH₃", "note": "[Hf's share of the crystal] + 2 CH₄ → HfF₂(CH₃)₂ + 2 HF.", "r²SCAN+rVV10": 7.43, "HSE06-D3(BJ)": 6.83, "rev-vdW-DF2": 6.55, "RPBE": 5.03, "ωB97M-V": 7.33}, {"member": "Cl", "note": "[Hf's share of the crystal] + 2 HCl → HfF₂Cl₂ + 2 HF.", "r²SCAN+rVV10": 3.09, "HSE06-D3(BJ)": 2.63, "rev-vdW-DF2": 2.39, "RPBE": 0.91, "ωB97M-V": 3.14}, {"member": "C₂H₅", "note": "[Hf's share of the crystal] + 2 C₂H₆ → HfF₂(C₂H₅)₂ + 2 HF.", "r²SCAN+rVV10": 7.58, "HSE06-D3(BJ)": 7.0, "rev-vdW-DF2": 6.69, "RPBE": 5.31, "ωB97M-V": 7.52}, {"member": "H", "note": "[Hf's share of the crystal] + 2 H₂ → HfH₂F₂ + 2 HF.", "r²SCAN+rVV10": 7.23, "HSE06-D3(BJ)": 6.48, "rev-vdW-DF2": 6.35, "RPBE": 4.65, "ωB97M-V": 6.97}, {"member": "HCOO", "note": "[Hf's share of the crystal] + 2 HCOOH → HfF₂(HCOO)₂ + 2 HF.", "r²SCAN+rVV10": 3.01, "HSE06-D3(BJ)": 2.72, "rev-vdW-DF2": 2.42, "RPBE": 1.27, "ωB97M-V": 2.99}, {"member": "I", "note": "[Hf's share of the crystal] + 2 HI → HfF₂I₂ + 2 HF.", "r²SCAN+rVV10": 3.37, "HSE06-D3(BJ)": 2.83, "rev-vdW-DF2": 2.7, "RPBE": 1.2, "ωB97M-V": 3.43}, {"member": "Me₂amd", "note": "[Hf's share of the crystal] + 2 H(Me₂amd) → HfF₂(Me₂amd)₂ + 2 HF.", "r²SCAN+rVV10": 3.37, "HSE06-D3(BJ)": 2.91, "rev-vdW-DF2": 2.69, "RPBE": 1.71, "ωB97M-V": 3.3}, {"member": "NMe₂", "note": "[Hf's share of the crystal] + 2 HNMe₂ → HfF₂(NMe₂)₂ + 2 HF.", "r²SCAN+rVV10": 4.98, "HSE06-D3(BJ)": 4.52, "rev-vdW-DF2": 4.14, "RPBE": 2.92, "ωB97M-V": 5.02}, {"member": "OCH₃", "note": "[Hf's share of the crystal] + 2 CH₃OH → HfF₂(OCH₃)₂ + 2 HF.", "r²SCAN+rVV10": 3.53, "HSE06-D3(BJ)": 3.1, "rev-vdW-DF2": 2.73, "RPBE": 1.4, "ωB97M-V": 3.52}, {"member": "acac", "note": "[Hf's share of the crystal] + 2 Hacac → HfF₂(acac)₂ + 2 HF.", "r²SCAN+rVV10": 2.15, "HSE06-D3(BJ)": 1.83, "rev-vdW-DF2": 1.63, "RPBE": 0.67, "ωB97M-V": 2.01}, {"member": "hfac", "note": "[Hf's share of the crystal] + 2 Hhfac → HfF₂(hfac)₂ + 2 HF.", "r²SCAN+rVV10": 2.2, "HSE06-D3(BJ)": 1.94, "rev-vdW-DF2": 1.68, "RPBE": 0.81, "ωB97M-V": 2.14}], "agreement": {"margin": 0.03, "all methods but RPBE": {"on_each_member's_sign": {"agree": 12, "disagree": 0}, "on_each_pair's_order": {"agree": 61, "disagree": 3, "too_close_to_tell": 2}}, "all methods": {"on_each_member's_sign": {"agree": 12, "disagree": 0}, "on_each_pair's_order": {"agree": 59, "disagree": 5, "too_close_to_tell": 2}}, "HSE06-D3(BJ) against r²SCAN+rVV10": {"on_each_member's_sign": {"agree": 12, "disagree": 0}, "on_each_pair's_order": {"agree": 62, "disagree": 2, "too_close_to_tell": 2}, "mean_difference": -0.47, "mean_absolute_difference_as_percent_of_the_mean_size": 11.1, "mean_absolute_difference_in_changes_between_members_as_percent_of_their_mean_size": 7.2}, "rev-vdW-DF2 against r²SCAN+rVV10": {"on_each_member's_sign": {"agree": 12, "disagree": 0}, "on_each_pair's_order": {"agree": 61, "disagree": 0, "too_close_to_tell": 5}, "mean_difference": -0.72, "mean_absolute_difference_as_percent_of_the_mean_size": 16.9, "mean_absolute_difference_in_changes_between_members_as_percent_of_their_mean_size": 7.2}, "ωB97M-V against r²SCAN+rVV10": {"on_each_member's_sign": {"agree": 12, "disagree": 0}, "on_each_pair's_order": {"agree": 64, "disagree": 0, "too_close_to_tell": 2}, "mean_difference": -0.0433, "mean_absolute_difference_as_percent_of_the_mean_size": 1.8, "mean_absolute_difference_in_changes_between_members_as_percent_of_their_mean_size": 4.8}, "RPBE against r²SCAN+rVV10": {"on_each_member's_sign": {"agree": 12, "disagree": 0}, "on_each_pair's_order": {"agree": 60, "disagree": 4, "too_close_to_tell": 2}, "mean_difference": -2.02, "mean_absolute_difference_as_percent_of_the_mean_size": 47.5, "mean_absolute_difference_in_changes_between_members_as_percent_of_their_mean_size": 19.2}}}]}